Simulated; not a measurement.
{"formula": "C6H6O3", "space_group": "P-1", "property": "spin–orbit splittings at the band edges", "method": {"name": "r²SCAN with spin–orbit coupling", "program": "dft", "known_error": "In our tests on 11 semiconductors with no atom heavier than tellurium, r²SCAN's split-off energies were typically 5% under the measured ones (in Carrier and Wei, arXiv:cond-mat/0403409), while its gaps are usually too narrow, and its spin splittings have had only one test against measurement (Sakano et al., arXiv:1205.3005)."}, "notes": ["The bands, and so the gap, were made self-consistent with spin–orbit coupling, with no atom moved.", "The crystal has an inversion, which with time reversal keeps every level twofold, so no band's spins are split.", "Coordinates of k are in the reciprocal axes of the conventional cell.", "The remaining notes are on the crystal's structure and ground state.", "In a crystal of molecules, the gap in r²SCAN+rVV10 was typically 35 to 45% narrower than by G₀W₀ in our tests."], "values": {"r²SCAN_gap_without_the_coupling_eV": 2.98, "r²SCAN_gap_with_the_coupling_eV": 2.98, "valence_top_at": "zone-boundary point k = (0, 0.5, 0)", "conduction_bottom_at": "near k = (0.5, −0.5, 0.17)", "valence_spin_splitting_meV": 0, "valence_spin_splitting_coefficient_α_eV_Å": 0, "conduction_spin_splitting_meV": 0, "conduction_spin_splitting_coefficient_α_eV_Å": 0}, "structure": {"cell": {"a": 5.402, "b": 6.818, "c": 7.575, "alpha": 104.24, "beta": 100.33, "gamma": 98.37}, "sites": [["C", "2i", 0.072, 0.2839, -0.0005], ["C", "2i", 0.1175, 0.7914, 0.704], ["C", "2i", 0.1218, 0.3258, 0.3323], ["C", "2i", 0.1677, 0.8255, 0.0229], ["C", "2i", 0.2311, 0.3753, 0.1863], ["C", "2i", 0.2497, 0.8547, 0.5661], ["H", "2i", 0.1274, 0.7942, 0.4264], ["H", "2i", 0.2318, 0.3848, 0.4757], ["H", "2i", 0.3025, 0.8937, 0.1557], ["H", "2i", 0.2973, 1.0234, 0.6021], ["H", "2i", 0.325, 0.3999, 0.8788], ["H", "2i", 0.4279, 0.7962, 0.5681], ["O", "2i", 0.1568, 0.3049, 0.8485], ["O", "2i", 0.2618, 0.8636, 0.879], ["O", "2i", 0.4477, 0.4872, 0.2141]], "relaxed_in": "r²SCAN+rVV10", "starting_structure": "a measured one from the Crystallography Open Database"}, "ground_state": {"method": "r²SCAN+rVV10", "program": "dft", "energy_above_hull_meV_per_atom": 260, "magnetic_order": "none"}, "notes_on_the_results": {"notes": ["Without the coupling, neither edge is a threefold level that lies clear of the other bands, so no split-off energy is given.", "The remaining notes are on the crystal's structure and ground state.", "Its volume ends 9% smaller and its cell's b ends 7% shorter than in the measured structure from which it began. The calculation leaves out thermal and zero-point expansion.", "Another structure of this formula, in space group P2_12_12_1, made of separate C₆H₆O₃ molecules whose atoms are bonded differently, lies 56 meV per atom below the crystal."]}, "run_times": {"this_property": ["r²SCAN single point, 2 runs (30 atoms): 6 s (168 k-points) and 11 s (45 k-points) on 16 vCPUs.", "r²SCAN single point with band energies, 3 runs (30 atoms, 45 k-points): from 3 s (bands at 15 k-points) to 15 s (bands at 156 k-points) on 16 vCPUs, summing to 28 s.", "r²SCAN+SOC single point with band energies (30 atoms, 45 k-points, with a search for the band edges over many further k-points): 6 s on 16 vCPUs (AMD EPYC).", "Together these used 14 vCPU-minutes."]}}